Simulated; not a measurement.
{"film": "amorphous In–Ga–Zn oxide (In:Ga:Zn = 1:1:2)", "defect": "one added H", "method": "Plane-wave PAW DFT in VASP 6.6.1, with the potentials In_d, Ga_d_GW, Zn, O and H, at 450 eV, in a periodic amorphous cell of about 72 metal atoms, made self-consistent at the one k-point (¼, ¼, ¼). Each run begins with a rough one in PBEsol, which in a charged cell gives a BRMIX warning, as it starts from neutral atoms. Every run is a single point at a structure that r²SCAN relaxed in our DFT code, in a cell that a learned potential had quenched. A defect's structure is a minimum from a search about one site. It needn't be the lowest there, nor its charge the stable one. The cell has one defect for about 100 O, and a uniform background cancels any charge. Its O are matched to the perfect film's by the least movement, which also names any vacant site, and a distance from the defect is from the nearest of that site and its H. r²SCAN and LAK are meta-GGAs, and HSE06 is a screened hybrid. A shift is a core electron's binding energy, as XPS sees it, less its element's mean in the perfect cell. An initial-state shift has no hole, and is that of the depth of r²SCAN's 1s level, for the metals too. A shift with the hole comes from the cost in total energy of taking an electron from one atom's O 1s, In 3d, Ga 2p or Zn 2p shell and out of the cell, while the valence electrons relax, without spin, and the atoms and the other core electrons are held. That cost less the 1s level's depth is set against its mean over eight O, or two atoms of that metal, drawn at random from the perfect cell, and the difference is added to the initial-state shift. A defect's cell is aligned with the perfect one on the levels of the half of the atoms that lie furthest from the defect. The atoms described are any hydroxyl's O, the nearest metal to any H on metal and, where electrons are trapped, the nearby metal or pair of metals whose spheres gain most s electrons in r²SCAN. Beside an H, those must also match the metals that hold the electrons in our DFT code. If that leaves no O or no metal, the most changed one is added, which is that within 4 Å whose 1s level the defect moves most, up or down. In, Ga and Zn count as bonded to O within 2.65, 2.35 and 2.5 Å, and to H within 2.45, 2.2 and 2.25, and H to O within 1.3.", "film's_making": "The film is modelled by 8 cubic, periodic and stoichiometric cells of 162 atoms, with no surface and no hydrogen of their own. A learned potential cooled each from a melt, at 30 K/ps from 1,900 to 700 K, at no pressure. Most compositions were cooled more slowly, but those like this one then tend to crystallise. r²SCAN relaxed the cells to zero pressure, though a cube keeps a shear stress of about 1 GPa, and aged them: it put a vacancy (neutral, and +2) or a proton at each O, or a hydride beside each metal atom, relaxed, undid that and relaxed again, and kept any form that was over 0.04 eV lower with no O–O or metal–metal bond. A wider search can still find lower ones. A sputtered or ALD film isn't made so, and its structure may differ.", "known_errors": "An initial-state shift can have the wrong sign beside a defect: in our first 450 or so defects, r²SCAN's hole added 0.4 to 1.0 eV at a hydroxyl, and took 0.3 to 1.0 eV from a metal with trapped electrons, 0.2 ± 0.1 from a hydride's metal and 0.1 ± 0.2 from an O beside a vacancy. Beside a charged defect that was alone, with no free carriers, the shifts would be roughly 0.2 eV higher for each positive charge and lower for each negative one, which can be 100% of them, and that isn't added. The few drawn atoms leave the zero of the shifts with a hole unsure by about 0.04 eV, or 8% of a shift of 0.5 eV. In five defects' cells, a cutoff of 600 eV or four k-points moved r²SCAN's shifts by at most 0.01 eV, or 2% of their mean size. Between gases, such shifts were within about 5% of those of PySCF with all electrons, though each metal had only two or three gases. No larger cell was tried, and no second code has repeated a film.", "lab_check": "Against hydroxyls' measured O 1s shifts in eight crystalline hydroxides and oxyhydroxides, r²SCAN's were 14% (0.16 eV) off on average, mostly too small, which passes our bar of 25%. LAK's and HSE06's were 12% off. In amorphous InGaZnO₄, ZnGa₂O₄ and ZnAl₂O₄, seven separations of O 1s from a metal's line, less the same in that metal's own oxide, were 92% (0.23 eV) off in r²SCAN, which misses that bar, though the sources themselves scatter by 0.1 to 0.3 eV. The shifts of metal–metal bonds in GaSe and InSe had the right sign and were 33% too small, but are too few for a test. No shift at a vacancy or a hydride was checked.", "series": "XPS shifts: added H atoms in amorphous In–Ga–Zn oxide (In:Ga:Zn = 1:1:2)", "cell": {"name": "cell 2, site 153", "atoms_with_no_defect": "In18 Ga18 Zn36 O90", "side_Å": 12.79, "film's_density_g/cm³": 5.67}, "charge": "+1", "hydrogen_is": "a hydroxyl", "atoms_within_4_Å_of_the_defect_or_described_below,_by_their_numbers_in_this_cell,_xyz_in_Å": "H 162: 0.00 0.00 0.00; O 123: -0.45 -0.02 0.86; O 153: 1.26 -0.25 -1.78; In 14: 0.81 -1.54 1.75; O 84: 2.40 0.45 0.76; In 8: -0.70 0.35 -2.53; Zn 38: 0.62 1.56 2.06; O 128: -2.44 0.40 -1.05; O 76: 0.77 -2.70 0.06; In 13: -2.63 -0.67 0.80; Zn 63: -1.71 2.23 -0.35; Ga 27: 2.57 0.93 -1.03; O 130: -0.07 2.90 0.60; O 134: -0.69 2.40 -2.15; Zn 59: 1.71 -2.28 -1.73; O 157: 1.23 -0.07 3.16; O 90: -2.26 -2.68 0.70; O 95: -1.40 -1.51 -2.96; Zn 48: 0.76 3.51 -1.06; O 82: -2.47 -0.33 2.85; In 10: -1.02 -3.55 -0.86; O 106: 2.41 2.65 -1.55; O 87: -2.73 2.51 1.40", "atoms": [{"line": "O 1s of atom 123", "is": "a hydroxyl's O", "neighbours_(and_how_many_O_each_metal_has)": "In at 2.17 Å (5 O), Zn at 2.26 Å (6 O), In at 2.27 Å (5 O); H at 0.971 Å", "from_the_defect_Å": 0.97, "in_the_perfect_film": "In at 2.12 Å (6 O), Zn at 2.14 Å (5 O), In at 2.16 Å (5 O), Zn at 2.17 Å (5 O)", "moved_from_there_Å": 0.25, "initial-state_shift_in_r²SCAN_eV": 0.76, "of_which_the_change_from_the_perfect_film_eV": 1.41, "shift_with_the_hole_eV": {"r²SCAN": 1.35, "LAK": 1.5, "HSE06": 1.36}}, {"line": "In 3d of atom 13", "is": "the most changed metal within 4 Å", "neighbours": "O at 2.04, 2.09, 2.14, 2.22 and 2.27 Å; nearest metal Ga at 2.99 Å", "from_the_defect_Å": 2.83, "in_the_perfect_film": "O at 2.05, 2.10, 2.16, 2.18 and 2.26 Å; nearest metal Zn at 2.95 Å", "moved_from_there_Å": 0.13, "initial-state_shift_in_r²SCAN_eV": 0.19, "of_which_the_change_from_the_perfect_film_eV": 0.32, "shift_with_the_hole_eV": {"r²SCAN": 0.24, "LAK": 0.26, "HSE06": 0.27}}], "other_atoms_within_4_Å": {"columns": "the atom (and its neighbours), its distance from the defect in Å, its initial-state shift in r²SCAN, and the change in that from the perfect film, in eV", "rows": ["O 153 (InGaZn2) 2.19 0.38 0.12", "In 14 (5 O, was 6 O) 2.47 0.03 0.13", "O 84 (Ga2Zn, was InGa2) 2.55 0.28 -0.07", "In 8 (5 O) 2.65 0.16 0.09", "Zn 38 (6 O, was 5 O) 2.66 -0.22 0.18", "O 128 (In2GaZn) 2.69 0.37 0.24", "O 76 (In2Zn2) 2.81 -0.25 0.06", "Zn 63 (5 O) 2.83 0.03 0.23", "Ga 27 (4 O) 2.91 -0.17 0.02", "O 130 (GaZn3) 2.96 -0.40 0.10", "O 134 (InZn3) 3.29 -0.01 0.17", "Zn 59 (5 O) 3.33 -0.12 0.06", "O 157 (InGaZn) 3.39 -0.26 0.06", "O 90 (In2Zn) 3.57 -0.28 0.12", "O 95 (InZn2) 3.61 -0.16 0.01", "Zn 48 (4 O) 3.74 -0.21 0.10", "O 82 (InGaZn) 3.79 -0.08 0.12", "In 10 (5 O) 3.79 -0.32 0.02", "O 106 (GaZn2) 3.91 -0.34 0.01", "O 87 (InGaZn2) 3.96 -0.55 -0.03"]}, "initial-state_shifts_in_r²SCAN_of_the_cell's_89_O_other_than_a_hydroxyl's": {"mean_change_from_the_perfect_film_of_the_12_within_4_Å_eV": 0.08, "greatest_eV": {"here": 0.87, "at_the_same_sites_in_the_perfect_film": 0.83}, "number_over_+0.8_eV": {"here": 2, "at_the_same_sites_in_the_perfect_film": 2}}, "rough_addition_to_the_shifts_beside_the_defect_if_it_were_alone,_with_no_background_or_free_carriers,_as_a_point_charge_in_the_film's_calculated_static_permittivity_eV": 0.23, "mean_seconds_for_one_hole_on_16_vCPUs,_with_the_last_two_starting_from_r²SCAN's_orbitals": {"the start in PBEsol": 270, "r²SCAN": 406, "LAK": 445, "HSE06": 2228}, "run_times": ["r²SCAN ground state, with core levels and field gradients, in VASP, 2 runs (162 to 163 atoms): 608 to 795 s each on 16 vCPUs (AMD EPYC, Intel Xeon).", "single points with a core hole in r²SCAN, then LAK, then HSE06, in VASP, 2 runs (163 atoms): 3,344 to 3,359 s each on 16 vCPUs (Intel Xeon).", "LAK ground state, with core levels and field gradients, in VASP (163 atoms): 731 s on 16 vCPUs (AMD EPYC).", "HSE06 ground state, with core levels and field gradients, in VASP (163 atoms): 3,677 s on 16 vCPUs (AMD EPYC)."]}